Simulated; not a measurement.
{"step": "Al(dmap)(CH3)* → Al(CH3)* + dmap*", "abbreviations": {"dmap": "1-dimethylamino-2-propoxide, C5H12NO"}, "face": "NiAl(110)", "about": "Part of a network of reactions for the thermal atomic layer deposition of NiAl on itself. The slab was cut from the crystal at rev-vdW-DF2's lattice (a = 2.881 Å), and is 6.2 Å thick, with its lowest 50% of atoms held and Al and Ni outermost. In rev-vdW-DF2 it had the lowest surface energy of 8 endings of 5 low-index faces that aren't polar, each in its smallest cell, at chemical potentials midway between those of the film's equilibria with its two neighbouring solids. In rev-vdW-DF2's tests of this slab with Cl, CO and an adatom, a finer k-mesh than the energies' moved an energy of adsorption by up to 0.02 eV (1.2%), a wider cell (where the site was the same) by 0.01 eV (1.1%), and more held layers by 0.04 eV (2.9%), where the percentages are of those energies' mean size.", "method": "Plane-wave PAW DFT in our DFT code. rev-vdW-DF2 made the structures and vibrations, from starts that learned potentials proposed, and r²SCAN+rVV10, optB88-vdW and RPBE are single points on those structures. optB88-vdW is close kin to rev-vdW-DF2, so their agreement shows little, and RPBE has no dispersion, so it binds large fragments too weakly. A star marks what is adsorbed. Each fragment is alone in its cell on a clean face, where a film that grows is crowded and rough. Energies are electronic, with no zero-point energy unless they say so. The slab is Al32Ni32, with its lowest 32 atoms held, in a cell of 0.94 nm² by 25 Å, with a dipole correction. Its k-mesh is 2×2 shifted for structures and 3×3 for energies, which are extrapolated from a Gaussian smearing of 0.2 eV. Each energy had a search for lower electronic states. rev-vdW-DF2's also tested for a magnet, and the other methods have spin only where it found one. Wavenumbers are with the slab held still, so by the reduced mass the stretch of a bond to one of its atoms is too low, by up to about half where that atom is much the lighter. Reactants and products are each at their lowest found, and apart, from runs that aren't among those timed here. Atoms count as bonded within 1.22 times the sum of their covalent radii plus 0.1 Å, and hollows of different stacking aren't told apart.", "search": "The learned potential PET-MAD began 32 scans, and refined the lowest, which it also tried at 24 other places. Another learned potential climbed from 32 copies of the lowest tops. DFT tried 4 of the lowest paths, and a lower one may exist. Moves between sites and conformers are taken to be faster than the step. One calculator jumped between all these structures, which is the likely cause of any warning on its trajectory's energy.", "known_errors": ["Against 15 barriers of small molecules on Ru, Rh, Ir and NiAl, derived from measurements (three are those of functionals that match molecular beams, one of them RPBE), the mean absolute error was 0.41 eV (46% of the mean size) in rev-vdW-DF2, 0.50 (55%) in r²SCAN+rVV10, 0.35 (39%) in optB88-vdW and 0.16 (18%) in RPBE. On average rev-vdW-DF2 put the 7 from the gas 0.56 eV (77%) too low, the 5 splittings on the surface 0.29 eV (31%) too low and the 3 recombinations 0.28 eV (22%) too high. In rev-vdW-DF2, 29 differences between them of over 0.2 eV (0.87 on average) were 58% off, and 86% had the right sign. So rev-vdW-DF2 missed our pass mark (0.2 eV and 25%, with differences under 50% off and 85% right in sign). RPBE met it. Trends between faces are barely tested. No measured case had a halogen, a precursor or a large ligand, or was on Mo or a silicide.", "In all 26 whole reactions that were checked against tabulated enthalpies (of metal halides, carbonyls and RuO₄), all four methods put the way from the gaseous precursor to the film too far uphill, by a mean 1.6 to 1.9 eV a molecule (47% to 57% of the mean size). Their spread doesn't show this error, and how it's shared among the steps is unknown.", "A random 162 steps were searched again on PET-MAD alone, about three times as hard and from another seed. In rev-vdW-DF2 its top was over 0.1 eV lower (about 14% of a typical barrier) in 24, and that much higher in 11. Only 10 of the lower ones were converged saddles that lead to the products, and those were at most 0.5 eV lower.", "As a test of the program alone, VASP made r²SCAN+rVV10 single points on the same structures for 1099 steps of smaller fragments without spin. Its barriers differed from our DFT code's by a mean 0.004 eV (0.6% of their mean size), and by at most 0.03."], "outcome": "In DFT a rough band between a minimum of the reactants and one of the products showed no saddle above both, so the top is the highest minimum on it.", "top_above_the_reactants_eV": {"rev-vdW-DF2": 0.91, "r²SCAN+rVV10": 1.02, "optB88-vdW": 0.89, "RPBE": 0.99, "range": "0.13 eV, 14% of their mean size (0.13 eV without RPBE)"}, "reaction_energy_eV": {"rev-vdW-DF2": 0.76, "r²SCAN+rVV10": 0.78, "optB88-vdW": 0.8, "RPBE": 0.86, "range": "0.10 eV, 12% of their mean size (0.04 eV without RPBE)", "signs": "agree"}, "rates": {"about": "By transition-state theory, at kT/h over the highest in free energy of the top and the two sides, with no tunnelling, diffusion or count of equivalent paths. Where two fragments meet, a constant is per site, and is to be multiplied by both coverages. The adsorbate's atoms vibrate harmonically on a rigid slab, with imaginary modes and those under 50 cm⁻¹ raised to that, which understates the entropy of what is loosely bound.", "°C": [200, 300, 400], "forward": {"rev-vdW-DF2_zero_point_change_to_the_top_eV": -0.05, "rev-vdW-DF2_prefactor_over_the_top_at_300_°C_per_s": "9.5e+13", "log10_rate_constant_per_s": {"rev-vdW-DF2": [4.7, 6.4, 7.7], "r²SCAN+rVV10": [3.5, 5.5, 6.8], "optB88-vdW": [4.9, 6.6, 7.8], "RPBE": [3.8, 5.7, 7.0], "range": [1.4, 1.1, 1.0], "range_without_RPBE": [1.4, 1.1, 1.0]}}, "backward": {"rev-vdW-DF2_zero_point_change_to_the_top_eV": -0.01, "rev-vdW-DF2_prefactor_over_the_top_at_300_°C_per_s": "8.8e+12", "log10_rate_constant_per_s": {"rev-vdW-DF2": [11.4, 11.8, 12.0], "r²SCAN+rVV10": [10.4, 10.9, 11.3], "optB88-vdW": [12.0, 12.2, 12.4], "RPBE": [11.6, 11.9, 12.1], "range": [1.6, 1.3, 1.1], "range_without_RPBE": [1.6, 1.3, 1.1]}}}, "in_rev-vdW-DF2": {"apart": {"Al(dmap)(CH3)*": "Al to 2 Al and 1 Ni; O to 1 Al", "Al(CH3)*": "Al to 2 Al and 2 Ni", "dmap*": "O to 2 Al and 1 Ni; N to 1 Al"}, "along_the_path": {"before": {"eV_against_the_top_on_the_structures_mesh": -0.79, "parting_Al1–O12_Å": 1.84, "bonded": "Al to 2 Al and 2 Ni; O to 1 Al; N to 1 Al"}, "top": {"eV_against_the_top_on_the_structures_mesh": 0.0, "parting_Al1–O12_Å": 3.17, "bonded": "Al to 2 Al and 2 Ni; O to 1 Al; N to 1 Al"}, "after": {"eV_against_the_top_on_the_structures_mesh": 0.0, "parting_Al1–O12_Å": 3.17, "bonded": "Al to 2 Al and 2 Ni; O to 1 Al; N to 1 Al"}}, "at_the_top": {"bonds_to_the_slab_Å": {"Al1–Ni(s)": [2.33, 2.42], "Al1–Al(s)": [2.78, 2.82], "O12–Al(s)": [1.78], "N16–Al(s)": [2.23]}, "own_bonds_Å": {"Al1–C2": 1.96, "C6–C10": 1.53, "C10–O12": 1.4, "C10–C13": 1.53, "C13–N16": 1.5, "N16–C17": 1.48, "N16–C21": 1.48}, "bader_charge_e": -0.1, "bader_charges_e": {"Al1": 1.53, "C2": -0.72, "C6": 0.01, "C10": 0.58, "O12": -1.34, "C13": 0.26, "N16": -1.08, "C17": 0.28, "C21": 0.28}, "work_function_eV": {"clean": 4.89, "with_it": 3.64}, "d_band_centre_of_the_bonded_atoms_when_clean_eV": -1.53, "largest_move_of_a_slab_atom_Å": 0.32, "wavenumbers_cm-1": "58 64 66 68 72 90 104 123 145 154 185 210 218 235 241 299 312 332 346 387 441 480 481 532 615 629 637 799 863 891 929 976 1003 1063 1074 1080 1132 1157 1159 1167 1218 1268 1299 1339 1341 1354 1380 1393 1394 1400 1414 1422 1425 1428 1437 1444 1451 2842 2861 2899 2905 2912 2926 2927 2976 2992 2995 3004 3006 3010 3016 3034", "structure_Å": "Al1 0.00 0.00 1.76; C2 0.04 -0.04 3.72; H3 -0.97 0.06 4.14; H4 0.47 -0.99 4.08; H5 0.66 0.79 4.10; C6 -1.69 3.75 3.56; H7 -2.34 4.14 2.76; H8 -1.91 4.27 4.50; H9 -1.93 2.68 3.68; C10 -0.22 3.90 3.16; H11 0.39 3.49 3.99; O12 0.09 3.16 2.02; C13 0.11 5.39 3.03; H14 -0.03 5.85 4.03; H15 -0.60 5.87 2.34; N16 1.49 5.73 2.55; C17 1.77 7.12 3.00; H18 1.03 7.81 2.56; H19 1.72 7.18 4.10; H20 2.77 7.42 2.66; C21 2.52 4.84 3.13; H22 3.50 5.18 2.80; H23 2.47 4.87 4.24; H24 2.36 3.81 2.78; Al(s) -1.81 1.05 -0.07; Al(s) 1.66 -1.37 -0.05; Ni(s) 0.78 0.96 -0.22; Ni(s) -0.88 -1.29 -0.09; Al(s) -0.07 3.34 0.25; Al(s) 1.61 5.73 0.32"}}, "notes": ["Another path has a saddle in rev-vdW-DF2, at +0.21 eV from this top."], "run_times": ["a search for a fragment's poses with the learned potential PET-MAD (88 atoms): 935 s on 16 vCPUs (AMD EPYC).", "a search for a step's saddles with the learned potential PET-MAD (88 atoms): 2,027 s on 16 vCPUs (AMD EPYC).", "rev-vdW-DF2 search for a saddle and its ends in our DFT code, with the learned potential PET-MAD choosing the steps, 2 runs (88 atoms): 387 to 2,009 s each on 16 vCPUs (AMD EPYC, Intel Xeon).", "rev-vdW-DF2 relaxation of a slab in our DFT code (64 atoms): 23 s on 16 vCPUs (AMD EPYC).", "rev-vdW-DF2 single point on a slab in our DFT code, with a search for lower electronic states, 3 runs (64 to 88 atoms): 12 to 232 s each on 16 vCPUs (AMD EPYC).", "r²SCAN+rVV10 single point on a slab in our DFT code, with a search for lower electronic states, 2 runs (64 to 88 atoms): 68 to 156 s each on 16 vCPUs (AMD EPYC).", "optB88-vdW single point on a slab in our DFT code, with a search for lower electronic states, 2 runs (64 to 88 atoms): 25 to 49 s each on 16 vCPUs (AMD EPYC).", "RPBE single point on a slab in our DFT code, with a search for lower electronic states, 2 runs (64 to 88 atoms): 17 to 35 s each on 16 vCPUs (AMD EPYC).", "searches for saddles and their ends with a learned potential, and not DFT (88 atoms): 22 s on one shared H100.", "rev-vdW-DF2 force constants of an adsorbate by finite differences in our DFT code, 4 runs (88 atoms): 521 to 582 s each on 16 vCPUs (AMD EPYC)."]}